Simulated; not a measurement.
{"formula": "HfTiPdAg", "space_group": "P4mm", "property": "plasma frequency and Fermi velocity", "method": {"name": "r²SCAN", "program": "The DFT code and BoltzTraP2 26.3.1", "known_error": "In our tests on 28 metals, its plasma frequencies missed the measured ones by 13% in the median and were mostly too high, most of all in the magnets Fe and FeSn, at 1.7 and 2.6 times the measured."}, "notes": ["BoltzTraP2 interpolated the bands from 153 irreducible k-points. The sums over the Fermi surface are at 300 K, without spin–orbit coupling. The plasma frequency is Drude's, unscreened. All electrons are taken to have one mean free path λ, which isn't calculated. Correlations that make electrons heavier are left out.", "These are the figures of the magnetic order that is given, and can change much with that order."], "caution": "The crystal's structure or ground state is in some doubt; see the notes after the results.", "structure": {"cell": {"a": 3.321, "c": 6.337}, "sites": [["Hf", "1a", 0, 0, 0], ["Ti", "1b", 0.5, 0.5, 0.2852], ["Pd", "1b", 0.5, 0.5, 0.7699], ["Ag", "1a", 0, 0, 0.5167]], "relaxed_in": "r²SCAN", "starting_structure": "a calculated one from the Alexandria database"}, "values": {"plasma_frequency_eV": 3.46, "rms_fermi_velocity_1e5_m_per_s": 3.88, "resistivity_times_mean_free_path_1e-16_ohm_m2": 17.6, "lowest_plasma_frequency_eV": 3.01, "highest_plasma_frequency_eV": 3.67, "resistivity_times_mean_free_path_along_best_axis_1e-16_ohm_m2": 16.5, "resistivity_times_mean_free_path_along_worst_axis_1e-16_ohm_m2": 20.3}, "ground_state": {"method": "r²SCAN", "program": "dft", "energy_above_hull_meV_per_atom": 29, "magnetic_order": "antiferromagnetic", "kind_of_order_is_decided_in_this_method": false}, "notes_on_the_results": {"notes": ["The plasma frequency is 3.67 eV in the ab plane and 3.01 along c, with a root mean square of 3.46. On their own k-mesh, these sums have 0.53 states per eV and atom at the Fermi level.", "The resistivity times λ is 16.5 × 10⁻¹⁶ Ω m² in the ab plane and 20.3 along c, with a harmonic mean of 17.6.", "The remaining notes are on the crystal's structure and ground state.", "The magnetic order is undecided, since the lowest states are too close to rank with confidence. Only some starts reach its moments, and DFT often gives such a metal moments that the real one lacks, so this one's may not be real."]}, "run_times": {"this_property": ["r²SCAN single point with band energies, 3 runs (8 atoms, 1,568 k-points, spin-polarised): from 41 s (bands at 60 k-points) to 62 s (bands at 320 k-points) on 16 vCPUs (AMD EPYC), summing to 2.4 min.", "BoltzTraP2, band interpolation and Boltzmann transport, 2 runs (8 atoms, 10 bands): 5 s (60 irreducible k-points) and 5 s (153 irreducible k-points) on 4 vCPUs (AMD EPYC).", "Together these used 40 vCPU-minutes."]}}